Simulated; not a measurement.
{"formula": "CaLa2Ag", "space_group": "Immm", "property": "plasma frequency and Fermi velocity", "method": {"name": "r²SCAN", "program": "The DFT code and BoltzTraP2 26.3.1", "known_error": "In our tests on 28 metals, its plasma frequencies missed the measured ones by 13% in the median and were mostly too high, most of all in the magnets Fe and FeSn, at 1.7 and 2.6 times the measured."}, "notes": ["BoltzTraP2 interpolated the bands from 1776 irreducible k-points. The sums over the Fermi surface are at 300 K, without spin–orbit coupling. The plasma frequency is Drude's, unscreened. All electrons are taken to have one mean free path λ, which isn't calculated. Correlations that make electrons heavier are left out."], "structure": {"cell": {"a": 3.638, "b": 5.543, "c": 12.759}, "sites": [["Ca", "2a", 0, 0, 0], ["La", "4j", 0.5, 0, 0.294], ["Ag", "2c", 0.5, 0.5, 0]], "relaxed_in": "r²SCAN", "starting_structure": "a calculated one from the Alexandria database"}, "values": {"plasma_frequency_eV": 3.19, "rms_fermi_velocity_1e5_m_per_s": 3.1, "resistivity_times_mean_free_path_1e-16_ohm_m2": 16.7, "lowest_plasma_frequency_eV": 2.66, "highest_plasma_frequency_eV": 3.96, "resistivity_times_mean_free_path_along_best_axis_1e-16_ohm_m2": 12.2, "resistivity_times_mean_free_path_along_worst_axis_1e-16_ohm_m2": 21.7}, "ground_state": {"method": "r²SCAN", "program": "dft", "energy_above_hull_meV_per_atom": 73, "magnetic_order": "none"}, "notes_on_the_results": {"notes": ["The plasma frequency is 3.96 eV along a, 2.80 along b and 2.66 along c, with a root mean square of 3.19. On their own k-mesh, these sums have 1.30 states per eV and atom at the Fermi level.", "The resistivity times λ is 12.2 × 10⁻¹⁶ Ω m² along a, 19.4 along b and 21.7 along c, with a harmonic mean of 16.7."]}, "run_times": {"this_property": ["r²SCAN single point with band energies, 5 runs (4 atoms, 432 k-points): from 15 s (bands at 250 k-points) to 55 s (bands at 320 k-points) on 4 vCPUs (Intel Xeon), summing to 2.3 min.", "r²SCAN single point with band energies, 2 runs (4 atoms, 432 k-points): 10 s (bands at 697 k-points) and 10 s (bands at 1,776 k-points) on 16 vCPUs.", "BoltzTraP2, band interpolation and Boltzmann transport, 4 runs (4 atoms, 5 bands): from 3 s (105 irreducible k-points) to 13 s (1,776 irreducible k-points) on 4 vCPUs (AMD EPYC), summing to 25 s.", "Together these used 16 vCPU-minutes."]}}